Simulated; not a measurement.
{"formula": "OsSbS", "space_group": "P2_1/c", "property": "Bader charges", "method": {"name": "r²SCAN, with Bader's analysis of the density", "program": "our DFT code", "known_error": "In our tests on over 100 crystals, our DFT code's and VASP's mean charges of an element differed by 0.01 e in the median, and by about 0.3 e at most, in perchlorates, where our DFT code's match a calculation with all the electrons."}, "notes": ["A Bader charge is not an oxidation state: in a salt it's usually smaller, and in an alloy it also counts how the atoms share the space.", "Our own script averages the atoms' charges, and gives any maximum of the density on a bond between two like atoms of a non-metal or metalloid to those atoms.", "The values leave out spin–orbit coupling.", "The remaining notes are on the crystal's structure and ground state.", "The gap in r²SCAN is typically 20 to 30% too narrow, by our tests."], "values": {"mean_charges_e": {"Os": 0.05, "Sb": 0.56, "S": -0.61}, "mean_basin_volumes_Å3": {"Os": 17.6, "Sb": 20.8, "S": 17.7}}, "structure": {"cell": {"a": 6.243, "b": 6.164, "c": 6.252, "beta": 111.48}, "sites": [["Os", "4e", 0.2044, 0.0132, 0.1978], ["Sb", "4e", 0.3509, 0.6296, 0.1277], ["S", "4e", 0.1466, 0.1323, 0.8197]], "relaxed_in": "r²SCAN", "starting_structure": "a calculated one from the Materials Project"}, "ground_state": {"method": "r²SCAN", "program": "our DFT code", "energy_above_hull_meV_per_atom": 0, "magnetic_order": "none"}, "run_times": {"this_property": ["Our DFT code, r²SCAN single point with Bader charges (12 atoms, 180 k-points): 36 s on 4 vCPUs (AMD EPYC)."]}}